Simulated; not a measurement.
{"formula": "Pd8Cu2Bi", "space_group": "C2/m", "property": "orbital make-up of the electronic states", "method": {"name": "r²SCAN, with Löwdin's projections of the states", "program": "our DFT code", "known_error": "In our tests on 61 crystals, our DFT code and VASP agreed within 0.05 eV on a centre and 1 point on a share nine times in ten, but another choice of orbitals often changes a share by 10 to 60% of itself, and typically moves a centre by 0.1 eV, or by 0.3 for an early metal's d and 0.7 for a metal's p."}, "notes": ["Our DFT code projects the states on free atoms' orbitals, made orthogonal by Löwdin's method, and our own script averages over energy, so counts and shares are approximate.", "A shell's centre is the mean energy of the middle 80% of its filled states, over all its element's atoms, and its marks are the means around their 10% and 90% points. Its count includes its share of the bonds, so a formally empty shell has one too.", "Energies are from the Fermi level, and states are counted down to −12 eV, or −17 for Bi 6s and Bi 6p. A shell may have gaps between its marks, so its centre is a mean and needn't be a level. Weight in a distant band can pull a mark far out, and the centre too.", "Densities of states are of both spins, and are converged to about 5%, except beside narrow peaks and in dips. Those at the Fermi level are averaged over about 0.1 eV, so beside a steep edge they take in its tail.", "The rest of the states lies in shells that aren't named, such as most elements' outer s, or in no orbital, as between the atoms. Most metals' empty p shells aren't projected on, so their neighbours' counts and shares take in part of that weight.", "These states are calculated without spin–orbit coupling, which would split Bi 6p."], "values": {"filled_shells": {"Pd 4d": {"electrons_per_atom": 9.4, "centre_eV": -2.52, "lower_mark_eV": -4.5, "upper_mark_eV": -0.6}, "Cu 3d": {"electrons_per_atom": 9.8, "centre_eV": -2.01, "lower_mark_eV": -3.6, "upper_mark_eV": -0.8}, "Bi 6s": {"electrons_per_atom": 1.7, "centre_eV": -11.64, "lower_mark_eV": -12.5, "upper_mark_eV": -4.0}, "Bi 6p": {"electrons_per_atom": 2.9, "centre_eV": -4.57, "lower_mark_eV": -6.0, "upper_mark_eV": -1.4}}, "states_at_the_fermi_level_per_eV_per_atom": 0.57, "mean_states_per_eV_per_atom_in_ranges_from_the_fermi_level": {"−1.5 to 0 eV": 1.78, "−0.3 to 0 eV": 0.91, "0 to 0.3 eV": 0.44, "0 to 1.5 eV": 0.34}, "shares_at_the_fermi_level_percent": {"Pd 4d": 74, "Bi 6p": 6, "Cu 3d": 6, "Bi 6s": 1, "the rest": 13}, "states_at_the_fermi_level_per_eV_per_atom_of_its_element": {"Pd 4d": 0.57, "Cu 3d": 0.18, "Bi 6s": 0.088, "Bi 6p": 0.39}}, "structure": {"cell": {"a": 13.946, "b": 4.028, "c": 6.159, "beta": 105.71}, "sites": [["Pd", "4i", 0.0994, 0, 0.468], ["Pd", "4i", 0.1842, 0, 0.9201], ["Pd", "4i", 0.3521, 0, 0.7915], ["Pd", "4i", 0.4519, 0, 0.2749], ["Cu", "4i", 0.2736, 0, 0.3596], ["Bi", "2a", 0, 0, 0]], "relaxed_in": "r²SCAN", "starting_structure": "a calculated one from the Alexandria database"}, "ground_state": {"method": "r²SCAN", "program": "our DFT code", "energy_above_hull_meV_per_atom": 22, "magnetic_order": "none"}, "notes_on_the_results": {"notes": ["Within 1.5 eV of the Fermi level the density of states, per eV and atom and averaged over about 0.1 eV, is highest (2.23) at −1.45 eV. Within 1.5 eV of the Fermi level it is lowest (0.27) at +1.45 eV."]}, "run_times": {"this_property": ["Our DFT code, r²SCAN single point with density of states (11 atoms, 486 k-points, 3,179-point k-mesh for the density of states): 1.7 min on 16 vCPUs (AMD EPYC)."]}}